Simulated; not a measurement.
{"formula": "LaAu2ZnSi", "space_group": "I-4m2", "property": "electric field gradients and quadrupole couplings", "method": {"name": "r²SCAN", "program": "dft", "known_error": "These runs use's own PAW data, which differ from the ground state's."}, "notes": ["The gradients are for atoms at rest. Vzz is the tensor's principal value of largest size. A coupling is the size of eQVzz/h, for the isotope's tabulated quadrupole moment Q (Stone, IAEA, INDC(NDS)-0833, 2021).", "Spin–orbit coupling is left out, which can move the gradients at and beside Au. In our tests it moved some heavy elements' by next to nothing, and Bi's in Bi₂Se₃ by over half."], "caution": "Some of these results are doubtful; see the notes after them.", "structure": {"cell": {"a": 4.403, "c": 10.494}, "sites": [["La", "2a", 0, 0, 0], ["Au", "4e", 0, 0, 0.3688], ["Zn", "2c", 0, 0.5, 0.25], ["Si", "2d", 0, 0.5, 0.75]], "relaxed_in": "r²SCAN", "starting_structure": "a calculated one from the Open Quantum Materials Database"}, "values": {"sites": {"La": {"Vzz_1e21_V_per_m2": 7.4, "asymmetry": 0.0, "isotope": "139La", "quadrupole_coupling_size_MHz": 36.9, "highest_NQR_line_MHz": 7.9}, "Au": {"Vzz_1e21_V_per_m2": 12.5, "asymmetry": 0.73, "Vzz_axis": "at right angles to c", "isotope": "197Au", "quadrupole_coupling_size_MHz": 165, "highest_NQR_line_MHz": 89.7}, "Zn": {"Vzz_1e21_V_per_m2": -1.5, "asymmetry": 0.0, "isotope": "67Zn", "quadrupole_coupling_size_MHz": 4.41, "highest_NQR_line_MHz": 1.32}, "Si": {"Vzz_1e21_V_per_m2": -1.87, "asymmetry": 0.0}}}, "ground_state": {"method": "r²SCAN", "program": "dft", "energy_above_hull_meV_per_atom": 52, "magnetic_order": "none"}, "notes_on_the_results": {"notes": ["By Löwdin's projections in the DFT code, Au's d orbitals hold 9.59 electrons, and dxy + dx²−y² − (dxz + dyz)/2 − dz² is −0.02, with z along the axis of Vzz. These counts move charge from anions to cations, so they compare only between sites with like neighbours, and to about 0.03 electron. A positive imbalance makes Vzz more positive, but uneven p orbitals, which aren't counted, often outweigh it.", "The gradient at Au is less sure than the known error says. Those of linear gold(I) were 11 to 38% too small, and those of square-planar gold(III) up to 1.9 mm/s off, most of all where the measured one is near zero.", "At La, Zn and Si, a coarser mesh of k-points may change the gradient by up to a quarter, or by 0.04 × 10²¹ V/m² where it is small."]}, "run_times": {"this_property": ["r²SCAN single point with electric field gradients (5 atoms, 4,000 k-points): 72 s on 4 vCPUs (Intel Xeon).", "r²SCAN single point with electric field gradients on a coarser k-mesh as a check (5 atoms, 1,944 k-points): 27 s on 4 vCPUs (Intel Xeon).", "r²SCAN single point (5 atoms, 864 k-points): 24 s on 4 vCPUs (Intel Xeon).", "Together these used 8.2 vCPU-minutes."]}}